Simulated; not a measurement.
{"property": "binding energies and charge levels of a defect pair", "host": "wurtzite ZnO", "formula": "ZnO", "space_group": "P6_3mc", "defect": "Cl on a site of O next to a vacancy of O", "symbol": "Cl_O–v_O", "method": "The defects' values and the gaps are calculated by DFT, and not measured. The main ones are the hybrid HSE06's, with PBE0's and r²SCAN's beside them where those were obtained. The program is the DFT code, a plane-wave PAW code, at 420 eV, with one mean-value k-point in each supercell. In every functional the cell is held at r²SCAN's lattice, and the host's sites and the distances between them are r²SCAN's. At each charge r²SCAN relaxed many starts in the small cell (sites, bonds made or broken, spins and random moves), and the best of those in the main cell. HSE06 then relaxed the best few at the charges that might be stable, with further starts where a carrier might settle on one atom. PBE0, whose gap is wider, relaxed HSE06's lowest states again. Charged cells have Kumagai and Oba's correction (Phys. Rev. B 89, 195205), by our own code, with the static permittivity. Band edges are the perfect crystal's in the same functional, a hybrid's from a coarse mesh plus r²SCAN's change to a fine one, and they aren't shifted to the measured gap. As a check of the size, r²SCAN's lowest structures were relaxed again in the large cell. There is no spin–orbit coupling, dispersion term or vibrational energy. Each run's spin is collinear and fixed. Open shells with no net spin were tried only on dangling bonds in a covalent crystal, or where some moments had turned over by themselves. Holes on separate anions were mostly tried only with parallel spins, so their net spin is undecided.", "known_error": "Against 60 measured levels of pairs, most of them in Si and none a deep one in an oxide, this method's HSE06 missed by 0.09 eV on average and by at most 0.42, so close levels or spins may be in the wrong order, and 14 of the 60 came out metastable or at or beyond a band's edge. Against 18 measured binding energies HSE06 missed by 0.21 eV on average and by at most 0.74, nearly always binding too strongly. Other functionals' values weren't checked against measurements. Levels in wide-gap oxides and nitrides are probably less sure, since they move with the share of exact exchange. The large cell moved about 95% of r²SCAN's levels and bindings by 0.09 eV or less, though it tends to move a layered host's further. Searching 61 defects again, with three times the random moves, found a lower state in HSE06 for 5 of them, by 0.2 to 0.5 eV, and at 7 of 183 stable charges.", "definitions": "The two parts are nearest neighbours of their kinds of site, and an interstitial lies beside its partner or on an atom beside it. A binding energy is the separate parts' energy less the pair's, so it's positive where they attract. At a fixed charge the parts share it in the cheapest way that their counted states allow, which may leave a hole (h⁺) or an electron (e⁻) to the crystal. At a given Fermi level each has its own stable charge, and electrons come and go at that level. A neutral defect is the lowest of its neutral state and its charged ones with their carriers given to the crystal, at the band's edge or self-trapped. Each charge has the lowest sites, shape and spin that were found for it, so a level may join states on unlike sites. Levels are thermodynamic. Stable charges, structures and unlabelled values are HSE06's. A level at or just beyond an edge is of a localised state, and may lie inside the real gap, above all where HSE06's is too narrow. Another functional's values are for the same charges, from its own valence band, and may lie outside its own gap. They're left out where no such state was obtained in it, or its lowest isn't counted. A state isn't counted if a carrier has over 30% of its weight spread on the far half of the atoms, so shallow, hydrogen-like levels are missing, and such a donor or acceptor shows as charged across the gap. Nor is one in which the host breaks down at an extreme charge, by joining its anions with more holes than the parts bring or by further atoms leaving their sites, though most that have a milder charge's shape do count, as do most pairs with v_O at +2. Such states weren't searched in full. A state's energy is its cell's less the perfect cell's, with its electrons exchanged at the valence band's top and no reservoir for its atoms. Its nearest atoms are in Å from its middle. An atom's moment is the spin in its share of the cell, which can be a neighbour's dangling bond's. A small v is a vacancy.", "notes_with_values_in_HSE06_unless_they_name_another_method": [], "band_gap_eV": {"HSE06": 2.53, "PBE0": 3.21, "r2SCAN": 1.24}, "binding_energies": {"at_fixed_charge": [{"reaction": "Cl_O(+1) + v_O(+2) → Cl_O–v_O(+3)", "binding_eV": {"HSE06": -0.78, "PBE0": -0.79, "r2SCAN": -0.74, "r2SCAN_in_the_large_cell": -0.75}}, {"reaction": "Cl_O(+1) + v_O(0) → Cl_O–v_O(+1)", "binding_eV": {"HSE06": 0.1, "PBE0": 0.1, "r2SCAN": 0.1, "r2SCAN_in_the_large_cell": 0.07}}], "by_fermi_level_in_HSE06": [{"fermi_level": "the valence band's top", "reaction": "Cl_O(+1) + v_O(+2) → Cl_O–v_O(+3)", "binding_eV": {"HSE06": -0.78}}, {"fermi_level": "mid-gap", "reaction": "Cl_O(+1) + v_O(+2) + 2 e⁻ → Cl_O–v_O(+1)", "binding_eV": {"HSE06": -0.63}}, {"fermi_level": "the conduction band's bottom", "reaction": "Cl_O(+1) + v_O(0) → Cl_O–v_O(+1)", "binding_eV": {"HSE06": 0.1}}], "between_neutral_defects_in_HSE06": {"binding_eV": {"HSE06": 0.1}, "with_their_carriers_in_the_crystal": ["Cl_O–v_O(+1)", "Cl_O(+1)"]}, "further_apart_in_r2SCAN": {"charge": 3, "about": "Some pairings beyond nearest neighbours, on the nearest pair's kinds of site, each relaxed once at its spin, with no search. A negative energy means that it's bound more strongly.", "pairings": [{"sites_apart_Å": 4.56, "energy_above_the_nearest_pair_eV": {"r2SCAN": -0.16}}, {"sites_apart_Å": 4.56, "energy_above_the_nearest_pair_eV": {"r2SCAN": -0.12}}, {"sites_apart_Å": 4.56, "energy_above_the_nearest_pair_eV": {"r2SCAN": -0.11}}, {"sites_apart_Å": 4.56, "energy_above_the_nearest_pair_eV": {"r2SCAN": -0.09}}]}}, "stable_charges_in_HSE06": [3, 1], "charge_transition_levels": [{"transition": "(+3/+1)", "above_valence_band_eV": {"HSE06": 1.19, "PBE0": 1.56, "r2SCAN": 0.26, "r2SCAN_in_the_large_cell": 0.25}, "below_conduction_band_in_HSE06_eV": 1.34}], "levels_of_metastable_charges_between": [{"transition": "(+3/+2)", "above_valence_band_eV": {"HSE06": 1.51, "r2SCAN": 0.58}, "below_conduction_band_in_HSE06_eV": 1.02}, {"transition": "(+2/+1)", "above_valence_band_eV": {"HSE06": 0.87, "r2SCAN": -0.07}, "below_conduction_band_in_HSE06_eV": 1.66}], "parts_alone": {"Cl_O": {"stable_charges_in_HSE06": [1], "charge_transition_levels": []}, "v_O": {"stable_charges_in_HSE06": [2, 0], "charge_transition_levels": [{"transition": "(+2/0)", "above_valence_band_eV": {"HSE06": 1.63, "PBE0": 2.0, "r2SCAN": 0.67, "r2SCAN_in_the_large_cell": 0.66}, "below_conduction_band_in_HSE06_eV": 0.9}], "levels_of_metastable_charges_between": [{"transition": "(+2/+1)", "above_valence_band_eV": {"HSE06": 1.9, "PBE0": 2.27, "r2SCAN": 0.96, "r2SCAN_in_the_large_cell": 0.95}, "below_conduction_band_in_HSE06_eV": 0.63}, {"transition": "(+1/0)", "above_valence_band_eV": {"HSE06": 1.36, "PBE0": 1.73, "r2SCAN": 0.39, "r2SCAN_in_the_large_cell": 0.38}, "below_conduction_band_in_HSE06_eV": 1.17}]}}, "states": [{"method": "HSE06", "charge": 3, "stable_for_fermi_levels_eV": [0.0, 1.19], "net_spin_μB": 0, "structure": "One Cl lies on a 4-fold site of O, with 4 Zn at 2.38 to 2.45 Å. A 4-fold site of O is empty, 2.94 Å from the Cl.", "energy_eV": {"HSE06": 50.279}, "of_which_Kumagai_Oba_correction_eV": 1.604, "nearest_atoms": ["Cl 0.76 0.45 1.17", "Zn -1.09 -0.65 2.19", "Zn 1.33 0.77 -1.15", "Zn 2.72 -0.61 2.15", "Zn -2.76 0.71 -0.41", "Zn -0.77 -2.77 -0.43", "Zn 0.84 2.68 2.17", "Zn -0.76 -0.45 -3.68"], "next_state_found": {"method": "HSE06", "higher_by_eV": {"HSE06": 0.06}, "net_spin_μB": 0, "structure": "One Cl lies on a 4-fold site of O, with 4 Zn at 2.30 to 2.53 Å. A 4-fold site of O is empty, 3.05 Å from the Cl."}}, {"method": "HSE06", "charge": 2, "stable_for_fermi_levels_eV": null, "net_spin_μB": 1, "structure": "One Cl lies on a 4-fold site of O, with 4 Zn at 2.38 to 2.42 Å. A 4-fold site of O is empty, 3.13 Å from the Cl. Its largest moments, in μB, are 0.28 on Zn, 0.16 on Zn and 0.10 on Zn.", "energy_eV": {"HSE06": 51.785}, "of_which_Kumagai_Oba_correction_eV": 0.758}, {"method": "HSE06", "charge": 1, "stable_for_fermi_levels_eV": [1.19, 2.53], "net_spin_μB": 0, "structure": "One Cl lies on a 4-fold site of O, with 4 Zn at 2.37 to 2.41 Å. A 4-fold site of O is empty, 3.21 Å from the Cl. Of the host's other atoms, these have drawn together: Zn–Zn from 3.24 to 2.62 Å.", "energy_eV": {"HSE06": 52.651}, "of_which_Kumagai_Oba_correction_eV": 0.213, "nearest_atoms": ["Cl -0.79 -1.39 -0.01", "Zn 1.07 -0.01 0.65", "Zn 0.81 1.39 -1.81", "Zn -0.70 2.26 0.61", "Zn 2.32 2.30 0.59", "Zn -2.75 -0.30 0.77", "Zn -0.82 -3.64 0.77", "Zn -0.83 -1.41 -2.42"]}], "search": {"charges_tried": [-1, 0, 1, 2, 3, 4, 5], "r2SCAN_relaxations_in_the_small_cell": 283, "r2SCAN_relaxations_in_the_main_cell": 19, "HSE06_relaxations": 8}, "host_crystal": {"lattice": "relaxed in r²SCAN", "primitive_cell_Å": ["3.2351 0.0000 0.0000", "-1.6176 2.8017 0.0000", "0.0000 0.0000 5.2112"], "atoms_Å": ["Zn 0.0000 1.8678 5.2096", "Zn 1.6176 0.9339 2.6040", "O 0.0000 1.8678 1.9767", "O 1.6176 0.9339 4.5823"], "static_permittivity_in_r2SCAN_xx_yy_zz": [8.8, 8.8, 9.7], "supercells": {"small": {"atoms": 72, "nearest_image_Å": 10}, "main": {"atoms": 140, "nearest_image_Å": 12.4, "matrix": [[2, 4, -1], [1, -3, -1], [-4, -3, -1]], "k_point": [0.23, -0.23, 0.25]}, "large": {"atoms": 280, "nearest_image_Å": 16}}}, "run_times": ["search of many r²SCAN relaxations, four at a time, in the small cell, 12 runs (71 to 72 atoms): 287 to 931 s each on 16 vCPUs (AMD EPYC).", "r²SCAN relaxation, in the main cell, 24 runs: 40 to 196 s each on 8 vCPUs (AMD EPYC).", "HSE06 band edges, in the primitive cell (4 atoms): 8 s on 32 vCPUs (AMD EPYC).", "r²SCAN band edges, in the primitive cell, 2 runs (4 atoms): 5 to 10 s each on 32 vCPUs (AMD EPYC).", "HSE06 relaxation, in the main cell, 9 runs: 5 to 12 s each on one H100.", "r²SCAN relaxation, in the large cell: 57 s on 32 vCPUs (AMD EPYC).", "r²SCAN relaxation, in the large cell, 2 runs: 5 s each on one H100.", "PBE0 relaxation, in the main cell, 3 runs: 5 to 6 s each on one H100.", "PBE0 band edges, in the primitive cell (4 atoms): 7 s on 32 vCPUs (AMD EPYC)."]}